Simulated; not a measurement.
{"formula": "Sn5SbSe7", "space_group": "Cmcm", "property": "Mössbauer parameters", "of": {"nucleus": "119Sn"}, "method": {"name": "r²SCAN+rVV10", "program": "dft", "known_error": "In our tests its isomer shifts missed 27 measured ones by 0.12 mm/s on average, and its splittings were typically a quarter off, and too large for tin(II)."}, "notes": ["The parameters are for atoms at rest. Velocities are for the γ ray of 23.87 keV. The splitting has the sign of eQVzz, for the excited level's tabulated quadrupole moment Q of −132 mb (Stone, IAEA, INDC(NDS)-0833, 2021). A site's number counts its element's sites in the structure's order.", "The isomer shift is against CaSnO₃ or SnO₂, from the density at the nucleus by a straight line that is fitted to the measured shifts of 27 sites. How well it ranks similar crystals hasn't been tested.", "Spin–orbit coupling is left out, which can move the gradients at and beside Sn and Sb. In our tests it moved some heavy elements' by next to nothing, and Bi's in Bi₂Se₃ by over half."], "values": {"sites": {"Sn1": {"isomer_shift_mm_per_s": 3.42, "quadrupole_splitting_mm_per_s": -0.21, "Vzz_1e21_V_per_m2": 2.54, "asymmetry": 0.23, "Vzz_axis": "towards a neighbouring Se"}, "Sn2": {"isomer_shift_mm_per_s": 3.35, "quadrupole_splitting_mm_per_s": 0.16, "Vzz_1e21_V_per_m2": -1.93, "asymmetry": 0.04, "Vzz_axis": "towards a neighbouring Se"}, "Sn3": {"isomer_shift_mm_per_s": 3.43, "quadrupole_splitting_mm_per_s": -0.19, "Vzz_1e21_V_per_m2": 2.28, "asymmetry": 0.17, "Vzz_axis": "towards a neighbouring Se"}}, "mean_isomer_shift_mm_per_s": 3.39}, "structure": {"cell": {"a": 4.078, "b": 13.686, "c": 24.798}, "sites": [["Sn", "4a", 0, 0, 0], ["Sn", "8f", 0, 0.2717, 0.0775], ["Sn", "8f", 0, 0.4579, 0.6497], ["Sb", "4c", 0, 0.7927, 0.25], ["Se", "4c", 0, 0.4365, 0.25], ["Se", "8f", 0, 0.0894, 0.6097], ["Se", "8f", 0, 0.1875, 0.1801], ["Se", "8f", 0, 0.3641, 0.538]], "relaxed_in": "r²SCAN+rVV10", "starting_structure": "a calculated one from the Alexandria database"}, "ground_state": {"method": "r²SCAN+rVV10", "program": "dft", "energy_above_hull_meV_per_atom": 62, "magnetic_order": "none"}, "notes_on_the_results": {"notes": ["At Sn1, a coarser mesh of k-points changes the quadrupole splitting by 0.02 mm/s.", "At Sn2, a coarser mesh of k-points changes the quadrupole splitting by 0.01 mm/s.", "By Löwdin's projections, Sn1's valence shell holds 1.81 s and 1.81 p electrons, of which the p orbital along the axis of Vzz holds 0.59 electrons, and the two across it 0.61 each on average; Sn2's valence shell holds 1.79 s and 1.84 p electrons, of which the p orbital along the axis of Vzz holds 0.62 electrons, and the two across it 0.61 each on average; Sn3's valence shell holds 1.81 s and 1.81 p electrons, of which the p orbital along the axis of Vzz holds 0.59 electrons, and the two across it 0.61 each on average. These counts move charge from anions to cations, so they compare only between sites with like neighbours, and to about 0.03 electron. In our tests an imbalance of under 0.2 electron followed the gradient poorly. In a few test crystals an s electron was worth about +3.6 mm/s of shift, and a p electron −0.4."]}, "run_times": {"this_property": ["r²SCAN+rVV10 single point with electric field gradients, 2 runs (26 atoms): 50 s (216 k-points) and 89 s (80 k-points) on 16 vCPUs (Intel Xeon).", "r²SCAN+rVV10 single point (26 atoms, 160 k-points): 1.7 min on 16 vCPUs (Intel Xeon).", "Together these used 65 vCPU-minutes."]}}